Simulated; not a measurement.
{"formula": "Ce2NiF10·8H2O", "space_group": "P2_1/c", "property": "magnetic ordering temperature, exchange couplings and magnons", "method": {"name": "r²SCAN+U+rVV10 (U = 2.4 eV on Ni) fit to collinear orders' energies, with a classical Monte Carlo", "program": "The DFT code and UppASD 6.0.2", "known_error": "On oxides and fluorides with a U it was mostly too low, and came within a quarter of the measured ordering temperature for 7 of 9 in our first test but only 1 of 11 in a second, where it gave 0.1 to 2 times the measured one, and it was far too high for a ferromagnetic iodide."}, "notes": ["These values belong to the calculated collinear order, which may well not be the real one, and another order would have others.", "The couplings are from the energies of collinear orders, with the relaxed crystal held. 13 runs were made, in cells of up to 148 atoms. The k-meshes have 18 to 36 points.", "The Curie–Weiss temperature is much rougher than an ordering temperature, and can have the wrong sign where couplings compete.", "A coupling's neighbours are the number of such pairs that an atom of its first site has, on average.", "With the same couplings, quantum spins S would have mean-field and Curie–Weiss temperatures (S + 1)/S times as large as these classical ones.", "With a U the couplings and magnons may still be too strong. Classical spins order too low, which can hide that in the temperature.", "The remaining notes are on the crystal's structure and ground state.", "In our tests on five chlorides and bromides, the gap in r²SCAN with a U was up to 1.5 eV too narrow. We have tested no fluoride, whose gap may be several eV too narrow.", "r²SCAN+U+rVV10 can choose the wrong magnetic order, or give one to a crystal that really has none."], "caution": "Some of these results are doubtful; see the notes after them.", "structure": {"cell": {"a": 10.814, "b": 6.94, "c": 8.74, "beta": 94.61}, "sites": [["Ce", "4e", 0.4529, 0.1542, 0.8231], ["Ni", "2a", 0, 0, 0], ["O", "4e", 0.0279, 0.2233, 0.4303], ["O", "4e", 0.1016, 0.6191, 0.3327], ["O", "4e", 0.1628, 0.014, 0.1365], ["O", "4e", 0.2127, 0.5691, 0.9624], ["H", "4e", 0.0188, 0.6791, 0.1643], ["H", "4e", 0.0991, 0.1378, 0.4506], ["H", "4e", 0.1447, 0.7358, 0.3774], ["H", "4e", 0.1651, 0.5237, 0.3109], ["H", "4e", 0.1838, 0.1361, 0.1881], ["H", "4e", 0.2383, 0.5211, 0.5892], ["H", "4e", 0.2593, 0.5948, 0.0602], ["H", "4e", 0.2778, 0.5379, 0.8954], ["F", "4e", 0.2509, 0.1669, 0.7824], ["F", "4e", 0.3839, 0.6442, 0.2069], ["F", "4e", 0.3847, 0.5644, 0.4982], ["F", "4e", 0.3974, 0.0278, 0.2866], ["F", "4e", 0.4298, 0.2033, 0.5619]], "relaxed_in": "r²SCAN+U+rVV10 (U = 2.4 eV on Ni)", "starting_structure": "a measured one from the Crystallography Open Database"}, "values": {"curie_temperature_K": 0.14, "mean_field_temperature_K": 0.31, "curie_weiss_temperature_K": 0.31, "model_keeps_the_order": true, "magnon_bandwidth_meV": 0.14, "mean_spins_with_what_they_induce_μB": {"Ni": 2.0}, "chief_couplings": [{"pair": "Ni–Ni", "distance_Å": 5.58, "neighbours": 4, "J_meV": 0.02}, {"pair": "Ni–Ni", "distance_Å": 6.94, "neighbours": 2, "J_meV": 0.0}]}, "ground_state": {"method": "r²SCAN+U+rVV10", "program": "dft", "energy_above_hull_meV_per_atom": 0, "magnetic_order": "ferromagnetic", "kind_of_order_is_decided_in_this_method": false}, "notes_on_the_results": {"notes": ["They are fitted to E = −Σ J e·e over pairs of unit vectors, so a positive J favours parallel spins. There are 4 couplings, out to 10.8 Å, which take in those of longer bonds. Of the couplings, 2 are too small to tell from none, and taken as none. The fit misses the energies by 0.00 meV per spin, where those energies span 0.07 meV per spin.", "All of one atom's couplings add up to: Ni +0.08 meV.", "In the model this order is stable against every small turn, so no spiral, canting or other order lies lower.", "In one direction its order has next to no stiffness, since its layers or chains are hardly coupled or since couplings cancel, and a lone layer or chain of such spins never quite orders. So the Monte Carlo's figure is only an estimate: the temperature at which the order spreads across the finite sample that was simulated, or across one of its layers. Whether and where the real crystal orders would depend on its anisotropy and on quantum fluctuations, which are left out.", "The magnons are from linear spin-wave theory without anisotropy, and some spins twist almost freely, at least in one direction, so no stiffness is given for the long waves.", "The remaining notes are on the crystal's structure and ground state.", "The magnetic order is undecided, since the lowest states are too close to rank with confidence."]}, "run_times": {"this_property": ["r²SCAN+U+rVV10 single point, 13 runs (spin-polarised): from 1.7 min (74 atoms, 36 k-points) to 7.7 min (148 atoms, 20 k-points) on 16 vCPUs (AMD EPYC), summing to 68 min.", "UppASD, classical Heisenberg Monte Carlo temperature scan with the model's ground state and spin waves (2 spins and 6 couplings per cell, supercells of some thousands of spins): 28 s on 16 vCPUs (AMD EPYC).", "Together these used 18 vCPU-hours."]}}